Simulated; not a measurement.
{"formula": "ZrIrIn", "space_group": "P-62m", "property": "electric field gradients and quadrupole couplings", "method": {"name": "r²SCAN", "program": "dft", "known_error": "These runs use the DFT code's usual PAW data, as the ground state did."}, "notes": ["The gradients are for atoms at rest. Vzz is the tensor's principal value of largest size. A coupling is the size of eQVzz/h, for the isotope's tabulated quadrupole moment Q (Stone, IAEA, INDC(NDS)-0833, 2021). A site's number counts its element's sites in the structure's order.", "Spin–orbit coupling is left out, which can move the gradients at and beside Ir and In. In our tests it moved some heavy elements' by next to nothing, and Bi's in Bi₂Se₃ by over half.", "The gradients are those of the magnetic state, whose order, uneven filling of the orbitals or slight distortion can give a site a gradient or an asymmetry that the structure's symmetry forbids. Where it makes a site's atoms differ, the largest is given. An NQR line leaves out the hyperfine field of that order, which would split it."], "caution": "Some of these results are doubtful; see the notes after them.", "values": {"sites": {"Zr": {"Vzz_1e21_V_per_m2": -3.93, "asymmetry": 0.69, "isotope": "91Zr", "quadrupole_coupling_size_MHz": 16.7, "highest_NQR_line_MHz": 4.66}, "Ir1": {"Vzz_1e21_V_per_m2": 36.8, "asymmetry": 0.0, "Vzz_axis": "along c", "isotope": "191Ir", "quadrupole_coupling_size_MHz": 726, "highest_NQR_line_MHz": 363}, "Ir2": {"Vzz_1e21_V_per_m2": 37.7, "asymmetry": 0.0, "Vzz_axis": "along c", "isotope": "191Ir", "quadrupole_coupling_size_MHz": 745, "highest_NQR_line_MHz": 372}, "In": {"Vzz_1e21_V_per_m2": 9.9, "asymmetry": 0.34, "isotope": "115In", "quadrupole_coupling_size_MHz": 185, "highest_NQR_line_MHz": 30.5}}}, "structure": {"cell": {"a": 7.683, "c": 3.324}, "sites": [["Zr", "3f", 0.3903, 0, 0], ["Ir", "1a", 0, 0, 0], ["Ir", "2d", "1/3", "2/3", 0.5], ["In", "3g", 0.7216, 0, 0.5]], "relaxed_in": "r²SCAN", "starting_structure": "a calculated one from the Open Quantum Materials Database"}, "ground_state": {"method": "r²SCAN", "program": "dft", "energy_above_hull_meV_per_atom": 4, "magnetic_order": "ferromagnetic", "kind_of_order_is_decided_in_this_method": false}, "notes_on_the_results": {"notes": ["By Löwdin's projections in the DFT code, Ir1's d orbitals hold 8.12 electrons, and dxy + dx²−y² − (dxz + dyz)/2 − dz² is +0.09, with z along the axis of Vzz; Ir2's d orbitals hold 8.02 electrons, and dxy + dx²−y² − (dxz + dyz)/2 − dz² is +0.10, with z along the axis of Vzz. These counts move charge from anions to cations, so they compare only between sites with like neighbours, and to about 0.03 electron. A positive imbalance makes Vzz more positive, but uneven p orbitals, which aren't counted, often outweigh it.", "The gradient at Ir1 and Ir2 is less sure than the known error says.", "At Zr and In, a coarser mesh of k-points may change the gradient by up to a quarter, or by 0.04 × 10²¹ V/m² where it is small.", "The remaining notes are on the crystal's structure and ground state.", "The magnetic order is undecided, since the lowest states are too close to rank with confidence. DFT often gives a metal weak moments that the real one lacks, so this one's may not be real.", "Spin–orbit coupling takes the ground state's density of states at the Fermi level from 0.29 to 0.22 per eV per atom."]}, "run_times": {"this_property": ["r²SCAN single point with electric field gradients (9 atoms, 3,025 k-points, spin-polarised): 2.1 min on 16 vCPUs (Intel Xeon).", "r²SCAN single point with electric field gradients on a coarser k-mesh as a check (9 atoms, 1,539 k-points, spin-polarised): 6.6 min on 4 vCPUs (Intel Xeon).", "r²SCAN single point (9 atoms, 720 k-points, spin-polarised): 2.3 min on 4 vCPUs (AMD EPYC).", "Together these used 70 vCPU-minutes."]}}